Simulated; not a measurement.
{"formula": "Li3CeSb2", "space_group": "P-3m1", "property": "electric field gradients and quadrupole couplings", "method": {"name": "r²SCAN", "program": "dft", "known_error": "In our tests on 74 crystals, none a known magnet or with a U, 83 quadrupole couplings lay typically 10% from the measured ones, but small ones can be far off, and in four salts with nearly degenerate d orbitals Fe's Mössbauer splittings were mostly 1.6 to 3 times too large."}, "notes": ["The gradients are for atoms at rest. Vzz is the tensor's principal value of largest size. A coupling is the size of eQVzz/h, for the isotope's tabulated quadrupole moment Q (Stone, IAEA, INDC(NDS)-0833, 2021). A site's number counts its element's sites in the structure's order.", "Spin–orbit coupling is left out, which can move the gradients at and beside Ce and Sb. In our tests it moved some heavy elements' by next to nothing, and Bi's in Bi₂Se₃ by over half.", "The gradients are those of the magnetic state, whose order, uneven filling of the orbitals or slight distortion can give a site a gradient or an asymmetry that the structure's symmetry forbids. Where it makes a site's atoms differ, the largest is given. An NQR line leaves out the hyperfine field of that order, which would split it.", "The remaining notes are on the crystal's structure and ground state.", "r²SCAN leaves the 4f electron of trivalent Ce at the Fermi level, which can make an insulator a metal. A partly filled 4f shell has several states in r²SCAN, and a calculation can end in one that is up to 0.1 eV per atom above the lowest.", "In our tests on intermetallic compounds and pnictides of trivalent Ce, HSE06 narrowed the gap in over a third, and widened it in most others. So the gap in r²SCAN can be too wide as well as too narrow.", "r²SCAN can choose the wrong magnetic order, or give one to a crystal that really has none."], "values": {"sites": {"Li1": {"Vzz_1e21_V_per_m2": -0.022, "asymmetry": 0.0, "isotope": "7Li", "quadrupole_coupling_size_MHz": 0.021, "highest_NQR_line_MHz": 0.01}, "Li2": {"Vzz_1e21_V_per_m2": 0.016, "asymmetry": 0.01, "isotope": "7Li", "quadrupole_coupling_size_MHz": 0.016, "highest_NQR_line_MHz": 0.008}, "Ce": {"Vzz_1e21_V_per_m2": null}, "Sb": {"Vzz_1e21_V_per_m2": 1.64, "asymmetry": 0.02, "Vzz_axis": "along c (towards a neighbouring Li)", "isotope": "121Sb", "quadrupole_coupling_size_MHz": 21.5, "highest_NQR_line_MHz": 6.46}}}, "structure": {"cell": {"a": 4.619, "c": 7.419}, "sites": [["Li", "1a", 0, 0, 0], ["Li", "2d", "1/3", "2/3", 0.1426], ["Ce", "1b", 0, 0, 0.5], ["Sb", "2d", "1/3", "2/3", 0.7562]], "relaxed_in": "r²SCAN", "starting_structure": "a calculated one from the Materials Project"}, "ground_state": {"method": "r²SCAN", "program": "dft", "energy_above_hull_meV_per_atom": 0, "magnetic_order": "antiferromagnetic"}, "notes_on_the_results": {"notes": ["In 10²¹ V/m², Vzz comes out as −1.48 (asymmetry 0.06) at Ce. That isn't given as a value, since the f shell may be partly filled, and this calculation can't be relied on for which of its orbitals are filled.", "By Löwdin's projections, Sb's p orbital along the axis of Vzz holds 1.46 electrons, and the two across it 1.47 each on average. These counts move charge from anions to cations, so they compare only between sites with like neighbours, and to about 0.03 electron. In our tests an imbalance of under 0.2 electron followed the gradient poorly."]}, "run_times": {"this_property": ["r²SCAN single point with electric field gradients (12 atoms, 160 k-points, spin-polarised): 31 s on 16 vCPUs (AMD EPYC).", "r²SCAN single point (12 atoms, 160 k-points, spin-polarised): 31 s on 16 vCPUs (AMD EPYC).", "Together these used 17 vCPU-minutes."]}}